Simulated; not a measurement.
{"formula": "LaAuSi", "space_group": "P6_3/mmc", "property": "relaxed structure and formation energy", "method": {"name": "r²SCAN", "program": "our DFT code", "known_error": "On alloys and other crystals with few anions or none in our tests, it missed measured formation enthalpies by 0.05 eV per atom and volumes by 1.5% on average. Its competing phases and elements may have used one too. Put on one zero, their energies agreed within 0.13 meV per atom in nine of ten, but about one magnetic run in fifty ended in another state."}, "notes": ["A learned potential took the relaxation's first steps, and DFT finished it. No distortion of lower symmetry was looked for, except any that an order of spins or orbitals brings, so the crystal may be unstable against one.", "The values with spin–orbit coupling rest on a further run, with no atom moved. All the others leave it out. In our tests on six compounds, our DFT code and VASP differed by 0.01 eV per atom on average in the coupling's effect on the formation energy.", "The hull is built from a list of measured and predicted phases of these elements, in the same method. Most of those were relaxed by a learned potential and then loosely by DFT, which in a few left the potential's cell as it was.", "In our tests the cohesive energies of 22 transition metals missed by 0.4 eV per atom on average, and a compound carries its elements' errors in proportion.", "The states at the Fermi level are averaged over about 0.1 eV.", "The formation energy is relative to double hcp La, fcc Au and diamond Si."], "structure": {"cell": {"a": 4.372, "c": 8.481}, "sites": [["La", "2a", 0, 0, 0], ["Au", "2c", "1/3", "2/3", 0.25], ["Si", "2d", "1/3", "2/3", 0.75]], "relaxed_in": "r²SCAN", "before_relaxation": {"source": "a calculated one, made by putting other elements into a structure from the Materials Project or the Crystallography Open Database and relaxing it with the learned potential PET-OMat", "space_group": "P6_3/mmc", "cell": {"a": 4.376, "c": 8.504}, "sites": [["La", "2a", 0, 0, 0], ["Au", "2c", "1/3", "2/3", 0.25], ["Si", "2d", "1/3", "2/3", 0.75]]}}, "values": {"formation_energy_eV_per_atom": -0.941, "energy_above_hull_meV_per_atom": 0, "cohesive_energy_eV_per_atom": 4.95, "band_gap_eV": 0.0, "states_at_fermi_level_per_eV_per_atom": 0.36, "unenhanced_sommerfeld_coefficient_mJ_per_K2_per_mol_of_atoms": 0.85, "density_g_per_cm3": 8.61, "volume_Å3_per_atom": 23.4, "magnetic_order": "none", "formation_energy_with_spin_orbit_eV_per_atom": -0.969, "band_gap_with_spin_orbit_eV": 0.0, "states_at_fermi_level_with_spin_orbit_per_eV_per_atom": 0.38, "dimensions_of_bonding": 3, "is_polar": false, "nearest_neighbours_Å": {"Au–Si": 2.52, "La–Au": 3.3}, "neighbours": {"La": "6 Au at 3.30 Å and 6 Si at 3.30 Å", "Au": "3 Si at 2.52 Å and 6 La at 3.30 Å", "Si": "3 Au at 2.52 Å and 6 La at 3.30 Å"}, "lowest_mixture_of_other_formulas": [{"formula": "La3Au2Si4", "space_group": "C2/m", "share_of_atoms": 0.5, "formation_energy_eV_per_atom": -0.917, "structure_is_from": "Alexandria"}, {"formula": "La3Au4Si2", "space_group": "C2/m", "share_of_atoms": 0.5, "formation_energy_eV_per_atom": -0.915, "structure_is_from": "Alexandria"}], "energy_above_that_mixture_meV_per_atom": -25}, "notes_on_the_results": {"notes": ["Another structure of this formula, one built by analogy with a form of LuAuSi, in space group P-6m2, lies 14 meV per atom above the crystal.", "The relaxed crystal is itself among the listed phases, one built by analogy with a form of YAuSi.", "No lower state came from starting with parallel spins."]}, "run_times": {"relaxation_and_ground_state": ["The learned potential PET-MAD, first guess at the structure, which DFT may not use (6 atoms): 11 s on 4 vCPUs (Intel Xeon).", "Our DFT code, r²SCAN single point, 5 runs (6 atoms): from 9 s (256 k-points, light settings) to 15 s (256 k-points, spin-polarised, light settings) on 4 vCPUs (AMD EPYC), summing to 54 s.", "Our DFT code, r²SCAN relaxation (6 atoms, 405 k-points, 5 steps): 22 s on 4 vCPUs (AMD EPYC).", "Our DFT code, r²SCAN relaxation (6 atoms, 726 k-points, 5 steps): 10 s on 16 vCPUs (AMD EPYC).", "Our DFT code, r²SCAN single point with band energies (6 atoms, 405 k-points, bands at 147 k-points): 18 s on 4 vCPUs (AMD EPYC).", "Our DFT code, r²SCAN single point with density of states (6 atoms, 196 k-points, 1,568-point k-mesh for the density of states): 12 s on 4 vCPUs (AMD EPYC).", "Our DFT code, r²SCAN+SOC single point with density of states (6 atoms, 196 k-points, 1,568-point k-mesh for the density of states): 14 s on 16 vCPUs (AMD EPYC).", "Together these used 14 vCPU-minutes."]}}